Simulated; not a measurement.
{"formula": "Hg2Co2SF6", "space_group": "Fd-3m", "property": "relaxed structure and formation energy", "method": {"name": "r²SCAN+U (U = 2.3 eV on Co)", "program": "dft", "known_error": "On oxides and halides with a U in our tests, it missed measured formation enthalpies by 0.03 eV per atom and volumes by 1% on average. Its competing phases and elements may have used any of our builds. Put on one zero, their energies agreed within 0.13 meV per atom in nine of ten, but about one magnetic run in fifty ended in another state."}, "notes": ["A learned potential took the relaxation's first steps, and DFT finished it. No distortion of lower symmetry was looked for, except any that an order of spins or orbitals brings, so the crystal may be unstable against one.", "The values with spin–orbit coupling rest on a further run, with no atom moved and the spins started along c. All the others leave it out.", "The hull is built from a list of measured and predicted phases of these elements, in the same method. Most of those were relaxed by a learned potential and then loosely by DFT, which in a few left the potential's cell as it was.", "The energies of the metals with a U, and of O₂, F₂ and Cl₂, each have a shift that is fitted to measured formation enthalpies.", "In our tests on fluorides of Cr and Co, the method favoured the metal's higher valence by about 0.2 eV per metal atom, which bears on the energy above the hull.", "Our list of phases has no other structure of this formula, so none was compared.", "In our tests on five chlorides and bromides, the gap in r²SCAN with a U was up to 1.5 eV too narrow. We have tested no fluoride, whose gap may be several eV too narrow.", "r²SCAN+U can choose the wrong magnetic order, or give one to a crystal that really has none."], "caution": "Some of these results are doubtful; see the notes after them.", "values": {"formation_energy_eV_per_atom": -1.83, "energy_above_hull_meV_per_atom": 0, "band_gap_eV": 1.19, "gap_is_direct": true, "least_direct_gap_eV": 1.19, "density_g_per_cm3": 6.98, "volume_Å3_per_atom": 14.39, "magnetic_order": "antiferromagnetic", "kind_of_order_is_decided_in_this_method": true, "net_moment_μB_per_formula_unit": 0.0, "formation_energy_with_spin_orbit_eV_per_atom": -1.829, "band_gap_with_spin_orbit_eV": 1.18, "dimensions_of_bonding": 3, "is_polar": false, "nearest_neighbours_Å": {"Co–F": 2.07, "Hg–S": 2.34}, "neighbours": {"Hg": "2 S at 2.34 Å (180° apart) and 6 F at 2.71 Å", "Co": "6 F at 2.07 Å [CoF₆ octahedron, angles 86 to 94°]", "S": "4 Hg at 2.34 Å", "F": "2 Co at 2.07 Å (136° apart) and 2 Hg at 2.71 Å"}, "shortest_distances_of_other_pairs_Å": {"Hg–Hg": 3.83, "Hg–Co": 3.83, "Co–Co": 3.83}, "lowest_mixture_of_other_formulas": [{"formula": "CoF2", "space_group": "P4_2/mnm", "share_of_atoms": 0.545, "formation_energy_eV_per_atom": -2.363, "structure_is_from": "the Materials Project"}, {"formula": "Hg3S2F2", "space_group": "I2_13", "share_of_atoms": 0.294, "formation_energy_eV_per_atom": -0.905, "structure_is_from": "the Materials Project"}, {"formula": "HgF", "space_group": "I4/mmm", "share_of_atoms": 0.112, "formation_energy_eV_per_atom": -1.368, "structure_is_from": "the Materials Project"}, {"formula": "SF6", "space_group": "P-3m1", "share_of_atoms": 0.049, "formation_energy_eV_per_atom": -1.933, "structure_is_from": "the Materials Project"}], "energy_above_that_mixture_meV_per_atom": -27}, "structure": {"origin_choice": 2, "cell": {"a": 10.819}, "sites": [["Hg", "16c", 0, 0, 0], ["Co", "16d", 0.5, 0.5, 0.5], ["S", "8a", 0.125, 0.125, 0.125], ["F", "48f", 0.4279, 0.125, 0.125]], "relaxed_in": "r²SCAN+U (U = 2.3 eV on Co)", "before_relaxation": {"source": "a guess, made by putting other elements into another crystal's structure, and relaxing or resizing it with learned potentials", "space_group": "Fd-3m", "origin_choice": 2, "cell": {"a": 10.775}, "sites": [["Hg", "16c", 0, 0, 0], ["Co", "16d", 0.5, 0.5, 0.5], ["S", "8a", 0.125, 0.125, 0.125], ["F", "48f", 0.431, 0.125, 0.125]]}}, "notes_on_the_results": {"notes": ["Through its 2 S and 6 F, Hg shares edges with 6 Hg and 6 Co. Through its 6 F, Co shares edges with 6 Hg, and corners with 6 Co (Co–F–Co 136°).", "The formation energy is relative to solid Hg, Co's fitted energy, orthorhombic S₈ and F₂'s fitted energy.", "The relaxed crystal is itself among the listed phases, one built by analogy with a form of Hg₂Ni₂SF₆.", "Occupations of the d shells' natural orbitals, out of 1 for each spin, with U = 2.3 eV on Co: Co, majority 1.00 × 5 and minority 1.00 × 2, 0.08 × 2, 0.03.", "The electrons with a U may settle in several states, and this is the lowest that a search found in this cell.", "The band gap is direct, at Γ."]}, "run_times": {"relaxation_and_ground_state": ["The learned potential PET-OMat, first guess at the structure, which DFT may not use (22 atoms): 13 s on 4 vCPUs (AMD EPYC).", "r²SCAN+U single point, 2 runs (22 atoms, 3×3×3 k-mesh, spin-polarised): 25 to 41 s each on 4 vCPUs (Intel Xeon).", "r²SCAN+U search for the lowest filling of the orbitals, 2 runs (22 atoms, 2×2×2 k-mesh, spin-polarised, light settings): 29 s to 11 min each on 4 vCPUs (Intel Xeon).", "r²SCAN+U single point, 13 runs: from 13 s (22 atoms, 3×3×3 k-mesh, light settings) to 66 s (44 atoms, 16 k-points, spin-polarised, light settings) on 4 vCPUs (Intel Xeon), summing to 7.0 min.", "r²SCAN+U single point (22 atoms, 5×5×5 k-mesh, spin-polarised): 32 s on 16 vCPUs (Intel Xeon).", "r²SCAN+U relaxation (22 atoms, 4×4×4 k-mesh, spin-polarised, 4 steps): 11 s on 16 vCPUs (Intel Xeon).", "r²SCAN+U single point with band energies, 2 runs (22 atoms, 5×5×5 k-mesh, spin-polarised): 34 s (bands at 4 k-points) and 49 s (bands at 51 k-points) on 16 vCPUs (Intel Xeon).", "r²SCAN+U single point with band energies (22 atoms, 3×3×3 k-mesh, bands at 9 k-points, spin-polarised): 48 s on 4 vCPUs (Intel Xeon).", "r²SCAN+U+SOC single point with band energies (22 atoms, 3×3×3 k-mesh, bands at 9 k-points): 75 s on 16 vCPUs (Intel Xeon).", "Together these used 2.2 vCPU-hours."]}}